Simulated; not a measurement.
{"formula": "ZnSbAsO6", "space_group": "P-31c", "property": "electronic permittivity and Born charges", "method": {"name": "HSE06 perturbation theory, with the ions held, on the structure from r²SCAN", "program": "dft", "known_error": "In our tests of HSE06 on 19 crystals without moments, the electronic permittivity was typically 2% from the measured one, and at worst 35% too low."}, "notes": ["The indices and the reflectance, at normal incidence, hold well below the gap and above the vibrations, and the polarisability is by Clausius and Mossotti's relation. A single permittivity is a mean over directions, and the single index and the reflectance follow from the mean electronic permittivity. The principal indices are listed lowest first, and the birefringence is their spread.", "Tensors have x along a and y in the plane of a and b, and a Born tensor is that of the atom at its site's listed position, with a row for each direction of the field.", "The structure's stability wasn't tested in HSE06.", "The values leave out spin–orbit coupling.", "The remaining notes are on the crystal's structure and ground state.", "The gap in r²SCAN is typically 20 to 30% too narrow, by our tests."], "structure": {"cell": {"a": 4.994, "c": 8.97}, "sites": [["Zn", "2b", 0, 0, 0], ["Sb", "2c", "1/3", "2/3", 0.25], ["As", "2d", "2/3", "1/3", 0.25], ["O", "12i", 0.0215, 0.3685, 0.6347]], "relaxed_in": "r²SCAN", "starting_structure": "a calculated one from the Alexandria database"}, "values": {"electronic_permittivity": 3.76, "refractive_index": 1.94, "principal_refractive_indices": [1.826, 1.993, 1.993], "birefringence": 0.167, "reflectance_below_the_gap": 0.102, "electronic_polarisability_Å3_per_formula_unit": 11.1, "electronic_permittivity_tensor": [[3.97, 0, 0], [0, 3.97, 0], [0, 0, 3.34]], "born_charges_e": [{"site": "Zn", "mean": 2.73, "tensor": [[2.61, 0.03, 0], [-0.03, 2.61, 0], [0, 0, 2.98]]}, {"site": "Sb", "mean": 4.53, "tensor": [[5.12, 0, 0], [0, 5.12, 0], [0, 0, 3.34]]}, {"site": "As", "mean": 4.45, "tensor": [[5.04, 0, 0], [0, 5.04, 0], [0, 0, 3.29]]}, {"site": "O", "mean": -1.95, "tensor": [[-2.23, -0.33, 0.12], [-0.3, -2.02, -0.45], [0.2, -0.5, -1.6]]}]}, "ground_state": {"method": "r²SCAN", "program": "dft", "energy_above_hull_meV_per_atom": 53, "magnetic_order": "none"}, "run_times": {"this_property": ["HSE06 single point (18 atoms, 32 k-points): 25 s on 16 vCPUs (Intel Xeon).", "HSE06 DFPT permittivity and Born charges with their ground state (18 atoms, 32 k-points, further k-points of its own for the field's response): 41 s on 16 vCPUs (AMD EPYC).", "Together these used 18 vCPU-minutes."]}}